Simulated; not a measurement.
{"formula": "Bi3AlO6", "space_group": "Cmc2_1", "property": "Seebeck coefficient against doping and temperature", "of": {"carriers": "holes"}, "method": {"name": "Boltzmann equation at a constant relaxation time, on r²SCAN's bands with spin–orbit coupling", "program": "The DFT code and BoltzTraP2 26.3.1", "known_error": "In our only tests with gaps over 1 eV in r²SCAN, on three oxides and TiCoSb, whose gaps reach 2.2 eV, it fell short of all 14 measured coefficients, typically by a third."}, "notes": ["BoltzTraP2 interpolated the bands from 227 k-points that symmetry leaves distinct, and misses further points near the edges by about 2 meV.", "Each mass is that of one parabolic band with as many holes and the same conductivity or Seebeck coefficient.", "The values without an axis are for grains of all orientations side by side.", "While one sign of carrier conducts, the coefficient depends on how the relaxation time changes with energy, and not on its length. The second set of values has scattering in proportion to the density of states, which in doped crystals missed measurements by more, nearly always falling short, and sometimes had the wrong sign.", "Doping only moves the Fermi level in the static crystal's bands, which is crude at 10²¹ per cm³. Phonon drag and polarons are left out, and whether the crystal can be so doped or so heated isn't calculated.", "The remaining notes are on the crystal's structure and ground state.", "With spin–orbit coupling a gap in r²SCAN is usually too narrow, so it needn't be nearer the real one than the gap without."], "caution": "Some of these results are doubtful; see the notes after them.", "structure": {"cell": {"a": 9.379, "b": 11.699, "c": 5.453}, "sites": [["Bi", "4a", 0, 0.1037, 0], ["Bi", "8b", 0.1919, 0.3851, -0.0128], ["Al", "4a", 0, 0.3031, 0.5456], ["O", "4a", 0, 0.2757, 0.2301], ["O", "4a", 0, 0.4387, 0.6906], ["O", "8b", 0.1574, 0.246, 0.6874], ["O", "8b", 0.1538, 0.028, 0.2507]], "relaxed_in": "r²SCAN", "starting_structure": "a calculated one from the Alexandria database"}, "values": {"net_doping_per_cm3": [1e+18, 1e+19, 1e+20, 1e+21], "seebeck_coefficient_microvolt_per_K": {"300 K": [685, 487, 297, 140], "600 K": [796, 597, 400, 211], "900 K": [842, 644, 446, 250]}, "seebeck_coefficient_with_scattering_by_density_of_states_microvolt_per_K": {"300 K": [569, 372, 183, 47], "600 K": [703, 505, 310, 134], "900 K": [782, 584, 387, 202]}, "seebeck_coefficient_by_axis_microvolt_per_K": {"a": {"300 K": [722, 525, 334, 166], "600 K": [819, 621, 423, 229], "900 K": [856, 657, 459, 262]}, "b": {"300 K": [674, 476, 287, 137], "600 K": [794, 596, 399, 211], "900 K": [841, 643, 445, 250]}, "c": {"300 K": [669, 471, 279, 117], "600 K": [771, 573, 376, 187], "900 K": [825, 627, 429, 236]}}, "conductivity_over_relaxation_time_1e18_per_ohm_m_s": {"300 K": [0.01, 0.1, 0.98, 7.7], "600 K": [0.0063, 0.063, 0.62, 5.6], "900 K": [0.0048, 0.048, 0.47, 4.5]}, "conductivity_over_relaxation_time_by_axis_1e18_per_ohm_m_s": {"a": {"300 K": [0.0082, 0.082, 0.81, 7.7], "600 K": [0.0065, 0.065, 0.65, 6.2], "900 K": [0.0054, 0.054, 0.53, 5.1]}, "b": {"300 K": [0.011, 0.11, 1.1, 7.8], "600 K": [0.0066, 0.066, 0.65, 5.8], "900 K": [0.0049, 0.049, 0.49, 4.6]}, "c": {"300 K": [0.011, 0.11, 1.1, 7.6], "600 K": [0.0058, 0.058, 0.57, 4.9], "900 K": [0.004, 0.04, 0.4, 3.6]}}, "fermi_level_below_the_valence_band_top_eV": {"300 K": [-0.13, -0.07, -0.01, 0.06], "600 K": [-0.35, -0.23, -0.11, 0.02], "900 K": [-0.59, -0.41, -0.23, -0.05]}, "conductivity_mass_in_electron_masses": {"300 K": [2.8, 2.8, 2.9, 3.7], "600 K": [4.5, 4.5, 4.5, 5.0], "900 K": [5.9, 5.9, 5.9, 6.3]}, "seebeck_mass_in_electron_masses": {"300 K": [4.4, 4.4, 4.6, 5.5], "600 K": [5.2, 5.2, 5.2, 5.3], "900 K": [5.0, 5.0, 5.0, 4.9]}, "highest_power_factor_over_relaxation_time_1e10_W_per_m_K2_s": {"300 K": 15, "600 K": 25, "900 K": 28}, "doping_at_that_power_factor_per_cm3": {"300 K": 9e+20, "600 K": 1e+21, "900 K": 1e+21}, "seebeck_coefficient_at_that_power_factor_microvolt_per_K": {"300 K": 147, "600 K": 211, "900 K": 250}, "gap_of_these_bands_eV": 2.51}, "ground_state": {"method": "r²SCAN", "program": "dft", "energy_above_hull_meV_per_atom": 85, "magnetic_order": "none"}, "notes_on_the_results": {"notes": ["The bands have a gap of 2.51 eV, against a gap of 3.05 eV without spin–orbit coupling.", "Within 0.3 eV of their top, the valence bands have maxima at the zone-boundary point k = (0, 1, 0.5) (one valley, shared by 2 bands), at a point near k = (0.73, 0.02, 0.38) (4 valleys, in one spin–orbit branch, 0.17 eV lower), at a point near k = (0.75, 0, 0.36) (2 valleys, in one spin–orbit branch, 0.18 eV lower) and at a point near k = (0.69, 0.02, 0.5) (2 valleys, 0.20 eV lower). Here k is in the reciprocal axes of the conventional cell. Valleys with a barrier of under 15 meV between them count as one. Where the coupling parts the spins, a valley that is named for a point may lie beside it.", "The highest power factor is sought among the dopings of 10¹⁷ to 10²¹ per cm³ that give the coefficient the carriers' own sign, and leave the Fermi level within 0.5 eV of the gap. At 600 and 900 K it is still rising at one of those limits.", "The remaining notes are on the crystal's structure and ground state.", "Without spin–orbit coupling, a wide gap in r²SCAN of an oxide of Bi is typically within about 10% of the measured edge of absorption."]}, "run_times": {"this_property": ["r²SCAN+SOC single point with band energies, 3 runs (20 atoms, 32 k-points): from 33 s (bands at 33 k-points) to 2.7 min (bands at 182 k-points) on 16 vCPUs (AMD EPYC), summing to 4.1 min.", "BoltzTraP2, band interpolation and Boltzmann transport (20 atoms, 22 bands, 227 irreducible k-points): 7 s on 4 vCPUs (AMD EPYC).", "BoltzTraP2, band interpolation and search for valleys (20 atoms, 22 bands, 227 irreducible k-points): 3 s on 4 vCPUs (AMD EPYC).", "Together these used 66 vCPU-minutes."]}}